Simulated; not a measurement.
{"formula": "CsNiI3", "space_group": "P6_3/mmc", "property": "band gap", "method": {"name": "HSE06, without phonons or spin–orbit coupling, but for the values that name the coupling", "program": "dft", "known_error": "In our tests on 44 magnetic insulators of 3d metals, HSE06 missed the measured gap, mostly an edge of absorption, by 0.7 eV on average, and was usually too wide."}, "notes": ["Whether the gap is direct is judged in the zone of the magnetic cell, which is twice as large as the crystal's primitive cell and folds its bands.", "Excitations within a partly filled d shell can absorb light far below this gap.", "That is with the moments along c, and is only an estimate, since a magnet's band edges may be other states in the two methods.", "The remaining notes are on the crystal's structure and ground state.", "r²SCAN+U+rVV10 can choose the wrong magnetic order, or give one to a crystal that really has none."], "caution": "The crystal's structure or ground state is in some doubt; see the notes after the results.", "structure": {"cell": {"a": 7.987, "c": 6.699}, "sites": [["Cs", "2c", "1/3", "2/3", 0.25], ["Ni", "2a", 0, 0, 0], ["I", "6h", 0.84, 0.68, 0.25]], "relaxed_in": "r²SCAN+U+rVV10 (U = 2.4 eV on Ni)", "starting_structure": "a measured one from the Crystallography Open Database"}, "values": {"band_gap_eV": 2.59, "gap_type": "direct", "least_direct_gap_eV": 2.59, "band_gap_with_spin_orbit_eV": 2.47, "sizes_of_the_largest_moments_within_atomic_spheres_μB": {"Ni": 1.56}}, "measured": ["Measured: optical gap 1.47 eV (powder, diffuse reflectance)."], "ground_state": {"method": "r²SCAN+U+rVV10", "program": "dft", "energy_above_hull_meV_per_atom": 0, "band_gap_eV": 1.8, "band_gap_with_spin_orbit_eV": 1.69, "magnetic_order": "antiferromagnetic"}, "notes_on_the_results": {"notes": ["The gap with spin–orbit coupling is HSE06's, less the 0.12 eV that the coupling takes from the gap in r²SCAN+U+rVV10 on this structure.", "The remaining notes are on the crystal's structure and ground state.", "The ground state's band edges weren't searched for again with spin–orbit coupling, so its gap with that may be too wide."]}, "run_times": {"this_property": ["HSE06 single point with band energies (20 atoms, 12 k-points, bands at 7 k-points, spin-polarised): 67 s on 32 vCPUs (AMD EPYC)."]}}